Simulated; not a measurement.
{"formula": "MgHPO3·6H2O", "space_group": "R3", "property": "effective masses", "method": {"name": "r²SCAN+rVV10 without spin–orbit coupling or phonons, as the bare bands' conductivity masses, averaged over each edge's carriers at 300 K", "program": "The DFT code and BoltzTraP2 26.3.1"}, "notes": ["A carrier's mass is the harmonic mean over directions.", "The distance to the next band is the least at one k-point, among the states within 0.1 eV of the edge.", "A density-of-states mass gives the effective density of states at 300 K, and can lie under the conductivity mass where a band isn't parabolic.", "Values are capped at 50 mₑ. A heavier mass is only rough, and the interpolation's noise can make it far too light.", "Coordinates of k are in the reciprocal axes of the conventional cell.", "The remaining notes are on the crystal's structure and ground state.", "In a crystal of molecules, the gap in r²SCAN+rVV10 was typically 35 to 45% narrower than by G₀W₀ in our tests."], "caution": "Some of these results are doubtful; see the notes after them.", "structure": {"cell": {"a": 8.762, "c": 8.992}, "sites": [["Mg", "3a", 0, 0, 0.0027], ["H", "3a", 0, 0, 0.3623], ["H", "9b", 0.0317, 0.4618, 0.8362], ["H", "9b", 0.0786, 0.7312, 0.5519], ["H", "9b", 0.1462, 0.3678, 0.8304], ["H", "9b", 0.1731, 0.695, 0.4209], ["P", "3a", 0, 0, 0.5182], ["O", "9b", -0.0032, 0.1957, 0.1256], ["O", "9b", 0.1423, 0.6672, 0.5277], ["O", "9b", 0.1868, 0.1325, 0.5708]], "relaxed_in": "r²SCAN+rVV10", "starting_structure": "a measured one from the Crystallography Open Database"}, "values": {"electron_mass_mₑ": 0.77, "electron_masses_by_direction_mₑ": {"in the ab plane": 0.66, "along c": 1.2}, "electron_density_of_states_mass_mₑ": 0.8, "effective_density_of_conduction_states_at_300_K_per_cm3": 1.8e+19, "conduction_bottom_at": "Γ", "distance_to_the_next_conduction_band_eV": 2.32, "hole_mass_mₑ": "over 50", "hole_masses_by_direction_mₑ": {"in the ab plane": "over 50", "along c": "over 50"}, "hole_density_of_states_mass_mₑ": 18, "effective_density_of_valence_states_at_300_K_per_cm3": 1.9e+21, "valence_top_at": "zone-boundary point k = (0, 1, 0.5)", "distance_to_the_next_valence_band_eV": 0.36}, "ground_state": {"method": "r²SCAN+rVV10", "program": "dft", "energy_above_hull_meV_per_atom": 7, "magnetic_order": "none"}, "notes_on_the_results": {"notes": ["Holes, whose edge lies at the zone-boundary point k = (0, 1, 0.5): 51 mₑ in the ab plane and 54 along c, with a harmonic mean of 52. Their density-of-states mass, with all bands and valleys, is 17.9 mₑ. At the edge's own wavevector, the next band lies 0.50 eV lower. Among the states within 0.1 eV of the edge, that vertical distance falls to about 0.36 eV."], "on_the_method": {"known_error": "We have no test on crystals of molecules or on bands as narrow as its holes', whose masses depend strongly on the functional, and whose real carriers often hop as small polarons."}}, "run_times": {"this_property": ["r²SCAN+rVV10 single point with band energies, 5 runs (24 atoms, 54 k-points): from 7 s (bands at 50 k-points) to 17 s (bands at 320 k-points) on 16 vCPUs (AMD EPYC), summing to 61 s.", "BoltzTraP2, band interpolation and Boltzmann transport (24 atoms, 3 bands, 206 irreducible k-points): 5 s on 4 vCPUs (AMD EPYC).", "Together these used 17 vCPU-minutes."]}}